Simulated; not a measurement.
{"formula": "SrCuPuO5", "space_group": "C2/c", "property": "electric field gradients and quadrupole couplings", "method": {"name": "r²SCAN+U (U = 1 eV on Pu)", "program": "dft", "known_error": "In our tests on 74 crystals, none a known magnet or with a U, 83 quadrupole couplings lay typically 10% from the measured ones, but small ones can be far off, and in four salts with nearly degenerate d orbitals Fe's Mössbauer splittings were mostly 1.6 to 3 times too large."}, "notes": ["The gradients are for atoms at rest. Vzz is the tensor's principal value of largest size. A coupling is the size of eQVzz/h, for the isotope's tabulated quadrupole moment Q (Stone, IAEA, INDC(NDS)-0833, 2021). A site's number counts its element's sites in the structure's order.", "Spin–orbit coupling is left out, which can move the gradients at and beside Pu. In our tests it moved some heavy elements' by next to nothing, and Bi's in Bi₂Se₃ by over half.", "The gradients are those of the magnetic state, whose order, uneven filling of the orbitals or slight distortion can give a site a gradient or an asymmetry that the structure's symmetry forbids. Where it makes a site's atoms differ, the largest is given. An NQR line leaves out the hyperfine field of that order, which would split it.", "The remaining notes are on the crystal's structure and ground state.", "With spin–orbit coupling a gap in r²SCAN+U is usually too narrow, so it needn't be nearer the real one than the gap without.", "r²SCAN+U can choose the wrong magnetic order, or give one to a crystal that really has none."], "caution": "Some of these results are doubtful; see the notes after them.", "structure": {"cell": {"a": 7.296, "b": 9.109, "c": 8.008, "beta": 115.78}, "sites": [["Sr", "4e", 0, 0.0792, 0.25], ["Cu", "4e", 0, 0.474, 0.25], ["Pu", "4c", 0.25, 0.25, 0], ["O", "4e", 0, 0.8094, 0.25], ["O", "8f", 0.0686, 0.3121, 0.1048], ["O", "8f", 0.236, 0.0314, 0.0886]], "relaxed_in": "r²SCAN+U (U = 1 eV on Pu)", "starting_structure": "a calculated one from the Alexandria database"}, "values": {"sites": {"Sr": {"Vzz_1e21_V_per_m2": 10.6, "asymmetry": 0.18, "isotope": "87Sr", "quadrupole_coupling_size_MHz": 77.9, "highest_NQR_line_MHz": 12.9}, "Cu": {"Vzz_1e21_V_per_m2": 9.98, "asymmetry": 0.23, "Vzz_axis": "at 19° to its shortest bond (to O)", "isotope": "63Cu", "quadrupole_coupling_size_MHz": 53.1, "highest_NQR_line_MHz": 26.8}, "Pu": {"Vzz_1e21_V_per_m2": null}, "O1": {"Vzz_1e21_V_per_m2": -4.99, "asymmetry": 0.47, "isotope": "17O", "quadrupole_coupling_size_MHz": 3.09, "highest_NQR_line_MHz": 0.89}, "O2": {"Vzz_1e21_V_per_m2": 6.16, "asymmetry": 0.18, "isotope": "17O", "quadrupole_coupling_size_MHz": 3.81, "highest_NQR_line_MHz": 1.14}, "O3": {"Vzz_1e21_V_per_m2": 4.44, "asymmetry": 0.8, "isotope": "17O", "quadrupole_coupling_size_MHz": 2.75, "highest_NQR_line_MHz": 0.752}}}, "ground_state": {"method": "r²SCAN+U", "program": "dft", "energy_above_hull_meV_per_atom": 170, "magnetic_order": "antiferromagnetic"}, "notes_on_the_results": {"notes": ["In 10²¹ V/m², Vzz comes out as +42.6 (asymmetry 0.83) at Pu. That isn't given as a value, since the f shell may be partly filled, and this calculation can't be relied on for which of its orbitals are filled.", "By Löwdin's projections, Cu's d orbitals hold 9.31 electrons, and dxy + dx²−y² − (dxz + dyz)/2 − dz² is +0.54, with z along the axis of Vzz. These counts move charge from anions to cations, so they compare only between sites with like neighbours, and to about 0.03 electron. A positive imbalance makes Vzz more positive, but uneven p orbitals, which aren't counted, often outweigh it.", "Where the asymmetry is near 1, Vzz's sign and axis say little.", "The remaining notes are on the crystal's structure and ground state.", "The ground state's moments on plutonium are the spins alone, without the orbital moments that spin–orbit coupling brings. The real moments on plutonium, and their order, may be quite different, or they may vanish.", "The electrons with a U may settle in several states, and this is the lowest that a search found in this cell.", "The ground state's band edges weren't searched for again with spin–orbit coupling, so its gap with that may be too wide.", "The crystal has moments on Cu, which has no U, and in our tests on such compounds the gap in r²SCAN+U was typically a third of HSE06's."]}, "run_times": {"this_property": ["r²SCAN+U single point with electric field gradients (32 atoms, 80 k-points, spin-polarised): 2.9 min on 16 vCPUs (Intel Xeon).", "r²SCAN+U single point (32 atoms, 80 k-points, spin-polarised): 4.6 min on 16 vCPUs (Intel Xeon).", "Together these used 2.0 vCPU-hours."]}}